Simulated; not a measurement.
{"film": "amorphous Ga₂O₃", "defect": "one added O", "series": "Added O atoms in amorphous Ga₂O₃, from site to site", "method": "Plane-wave PAW DFT in our DFT code, at the one k-point (¼, ¼, ¼) and at the film's own fixed lattice. r²SCAN found the structures, with the middle of a smooth cutoff at 330 eV in the searches and then at 540 eV. HSE06, DD-PBE0 and HISS are single points at those structures, at 510 eV. DD-PBE0 has 1/ε∞ = 0.307 of exact exchange, by the film's calculated ε∞, and HISS is a double range-separated hybrid. An even number of electrons was relaxed without spin, and then tested for a lower magnetic state in r²SCAN, but in the hybrids only at a peroxide's saddles with a narrow gap. \"HSE06, relaxed\" is no single point, but has each structure converged again in HSE06. At each charge DFT relaxed starting structures about the site. Where a first round of those gave a form of the wanted sort, with an even number of electrons, a learned potential proposed more. The lowest form of that sort was taken, which needn't be the lowest in the cell. Where hops were searched, it then settled, step by step, into any lower minimum that it reaches with its charge kept, either over less than 0.2 eV or, if that minimum is no hop away, by a way no higher than its lowest hop. The film wasn't annealed about it. At −2 the added O is an oxide ion like the rest, and is taken to be the one that is left over when all O are matched to the perfect film's sites by the least movement. At 0 two O are bonded, as a peroxide. The first starts lay within about 3.5 Å of the chosen O, and were followed wherever they relaxed to. The charge −1, which has one hole within 4.2 Å of the added O, was searched from their forms. A single hole counts as trapped if two atoms have at least 0.45 of its spin in r²SCAN, by Hirshfeld's moments. r²SCAN tends to spread a hole, and to distort the film too little about it. It may find none where a hybrid would, and the hybrids' single points may bind one too weakly. That, or a missed form, would make the correlation energy U too low. So a hole was also relaxed in HSE06 directly, with the metals pushed back from one O near the defect, and the spin set there. It began from r²SCAN's lowest minimum, or from the form with no hole, and r²SCAN's starts may include its result. In \"HSE06, relaxed\", levels and comparisons between sites take the lower of the two forms, unless that hole went over 4.2 Å away. Where it's over 0.1 eV the lower, those comparisons leave out the other methods' values that involve this charge, as a film's means always do. They leave out those values in every method where HSE06's hole didn't stay at the defect, and r²SCAN's lies over 0.2 eV above one that spread or went elsewhere. A formation energy has the Fermi level at the same method's conduction edge, counts O from ½O₂ at rest, and has Kumagai and Oba's correction for a charge's images. A level (q/q′) is the Fermi level at which those charges' lowest forms tie. Unless they say otherwise, levels are counted from the same method's conduction edge in the perfect cell, with its atoms at rest, so a positive one is in the band. The valence edge is that cell's highest filled level, and a level under it means that the holes would rather be in the band. Two charges' forms may lie at different places, and what is calculated from both then includes the energy of that move. The edges are from a 2×2×2 mesh through Γ. Electrons that spread over more than a quarter of the atoms are the band's, and give no value. Atoms' charges and spins, lengths and harmonic wavenumbers are r²SCAN's, the last with all but the defect's own atoms held. A free energy adds the ideal gases, those atoms' modes and an O₂'s spin states, less the chosen O's three modes for each O of the film that those atoms include or replace, and no other change in the film's vibrations or edges. To see whether the glass itself had relaxed, each of r²SCAN's forms was undone and relaxed, which can miss a gain. A form one hop away wasn't, and may include one. It's the end of a hop that was recorded, and others may end lower. In, Ga and Zn count as bonded to O, F or N within 2.65, 2.35 and 2.5 Å, and to Cl within 0.35 more. Two anions are bonded within 2.1 Å, or 2.3 with Cl. A metal's count of O leaves out an added O₂. Its bond to O is broken or made if it passes that length by 0.15 Å on both sides. Coordinates are in Å from the middle of the defect's anions, or from the O that has most of a lone hole, as are a form's distances to the chosen site and to other forms. The film's change leaves out any atom that is added or taken out, with its bonds.", "film's_making": "The film is modelled by 8 cubic, periodic and stoichiometric cells of 180 atoms, with no surface and no hydrogen of their own. A learned potential cooled each from a melt, at 10 K/ps from 1,900 to 700 K, at no pressure. r²SCAN relaxed the cells to zero pressure, though a cube keeps a shear stress of about 1 GPa, and aged them: it put a vacancy (neutral, and +2) or a proton at each O, or a hydride beside each metal atom, relaxed, undid that and relaxed again, and kept any form that was over 0.04 eV lower with no O–O or metal–metal bond. A wider search can still find lower ones. A sputtered or ALD film isn't made so, and its structure may differ.", "known_errors": "At 30 sites of ten such defects in three compositions, r²SCAN's search was repeated with up to twice the starts and other random shakes. Of their 55 forms, 51 kept their energy within 0.05 eV. The other four differed by 0.3 to 0.5 eV (20 to 35% of r²SCAN's mean gap), two each way, so a search can miss a lower form. In cells four times as large, relaxed again in r²SCAN at the lower cutoff and with no new search, 55 formation energies moved by 0.13 eV, and 39 levels by 0.12 (root mean squares; both about 9% of that gap). Those of charged added O, of two holes and of two trapped electrons moved by up to 0.5. At the same structures, 16 r²SCAN levels differed in VASP by 0.04 eV, and 47 formation energies by 0.08 (root mean squares; 3 and 6% of that gap). From each method's conduction edge, 27 two-electron levels of added O, and of N, F or Cl in an O's place, lay on average 0.60 eV higher in r²SCAN than in the RPA with G₀W₀'s edge, and 0.42 higher in HSE06 (20 and 14% of G₀W₀'s gap). DD-PBE0's and HISS's differed from the RPA's by 2 and 4% of it (root mean squares).", "lab_check": "No energy or level of this defect in an amorphous film was compared with a measurement, so those and their trends with composition are unchecked. We found no sound measured energy of a peroxide of In, Ga or Zn. In crystals, the enthalpies of making Li₂O₂, SrO₂ and BaO₂ from their metals' oxides and O₂ were compared with measured ones, at 298 K and with r²SCAN's harmonic modes. HSE06's were too high by 0.29 eV for each added O (a root mean square; 49% of their size), which misses our bar of 0.2 eV, DD-PBE0's by 49%, HISS's by 41% and r²SCAN's by 27%. HSE06's changes between metals were off by 17% of the measured changes, within our bar of 50%. HSE06's gap of amorphous InGaZnO₄ is 21% under measured ones, and DD-PBE0's and HISS's are 8 to 9% over.", "cell": {"atoms": "Ga72 O108", "side_Å": 12.82, "film's_density_g/cm³": 5.26}, "site": "cell 4, site 93, an O that was chosen at random, apart from its cell's others", "cell's_gap_eV": {"r²SCAN": 2.46, "HSE06": 3.62, "DD-PBE0": 4.93, "HISS": 4.68, "HSE06, relaxed": 3.64}, "calculated_static_permittivity_in_the_correction": 11.1, "charges": [{"charge": "0", "starting_structures": "51", "it_is": "a peroxide ion", "bonds": ["O–O at 1.473 Å"], "its_anions": [{"atom": "O", "its_metals_(and_how_many_O_each_has)": "Ga at 2.14 Å (5 O), Ga at 2.16 Å (5 O)", "Bader_charge_e": -0.75}, {"atom": "O", "its_metals_(and_how_many_O_each_has)": "Ga at 1.84 Å (4 O)", "Bader_charge_e": -0.67}], "from_the_chosen_site_Å": 2.88, "film's_change": {"furthest_move": "O by 0.59 Å", "move_over_0.5_Å": "1 O", "bonds_broken": "1 Ga–O"}, "atoms_within_3.5_Å_xyz": "O 0.32 -0.65 -0.13; O -0.32 0.65 0.13; Ga -2.05 0.42 -0.43; Ga 1.52 -0.94 -1.88; Ga -0.86 -2.42 -0.49; Ga 0.68 -1.58 2.10; O 1.78 -0.01 2.06; O -2.35 -1.36 0.05; O 2.11 1.69 -0.40; Ga 2.73 0.21 0.54; O 0.62 0.56 -2.67; O -0.69 -0.43 2.88; Ga 0.38 1.14 2.84; O 0.53 -2.50 -1.79; O -0.23 -2.93 1.18; O 3.00 -1.05 -0.80; Ga 1.46 2.12 -2.08; O -2.40 0.55 -2.24", "its_own_atoms'_wavenumbers_cm⁻¹": [904, 595, 389, 330, 281, 224], "highest_filled_Kohn–Sham_level,_where_it's_over_the_valence_edge_and_lies_at_the_defect,_from_the_conduction_edge_eV": {"r²SCAN": -2.19, "HSE06": -3.4, "DD-PBE0": -4.72, "HISS": -4.5, "HSE06, relaxed": -3.31}, "formation_energy_eV": {"r²SCAN": 0.37, "HSE06": 0.54, "DD-PBE0": 0.53, "HISS": 0.46, "HSE06, relaxed": 0.53}, "to_add_for_a_free_energy_eV": {"against": "0.2 bar of O₂"}}, {"charge": "−1", "starting_structures": "13, of which 5 trapped their charge on other atoms", "its_anions": [{"atom": "O", "its_metals_(and_how_many_O_each_has)": "Ga at 1.94 Å (5 O), Ga at 2.10 Å (5 O), Ga at 2.21 Å (6 O)", "Bader_charge_e": -0.92, "spin": 0.63}], "atoms_with_at_least_0.1_of_the_hole's_spin": [{"atom": "O", "its_metals_(and_how_many_O_each_has)": "Ga at 1.94 Å (5 O), Ga at 2.10 Å (5 O), Ga at 2.21 Å (6 O)", "Bader_charge_e": -0.92, "spin": 0.63, "is_the_defect's_own_atom": true}, {"atom": "O", "its_metals_(and_how_many_O_each_has)": "Ga at 1.89 Å (5 O), Ga at 1.98 Å (5 O), Ga at 1.98 Å (5 O)", "Bader_charge_e": -1.2, "spin": 0.23, "from_the_first_Å": 2.37, "is_the_defect's_own_atom": false}], "from_the_chosen_site_Å": 4.09, "film's_change": {"furthest_move": "O by 0.74 Å", "move_over_0.5_Å": "1 O and 1 Ga", "bonds_broken": "1 Ga–O"}, "atoms_within_3.5_Å_xyz": "O 0.00 0.00 0.00; Ga -0.80 -1.39 -1.10; Ga -0.90 1.63 0.97; Ga 0.94 -0.69 1.88; O -2.31 -0.47 -0.22; O -0.47 0.50 2.43; O 2.12 0.80 1.44; O -1.19 2.34 -0.77; O 0.75 -2.48 -1.33; O 2.63 -0.15 -1.29; O -0.11 -2.30 1.96; Ga 2.83 1.32 -0.19; O 2.32 -1.90 1.03; Ga 0.14 2.53 -1.99; O -1.59 -0.83 -2.69; O 1.73 2.63 -1.00; O 0.23 2.97 1.67; O 0.57 1.22 -3.21", "formation_energy_eV": {"r²SCAN": -0.8, "HSE06": -0.66, "DD-PBE0": -1.23, "HISS": -1.18, "HSE06, relaxed": -0.69}, "of_which_the_images'_correction_in_r²SCAN_eV": 0.15, "the_hole_as_it_relaxed_in_HSE06_directly,_with_that_method's_lengths_and_spins": {"its_anions": [{"atom": "O", "its_metals_(and_how_many_O_each_has)": "Ga at 1.96 Å (5 O), Ga at 2.17 Å (5 O), Ga at 2.24 Å (6 O)", "spin": 0.76}], "atoms_with_at_least_0.1_of_the_hole's_spin": [{"atom": "O", "its_metals_(and_how_many_O_each_has)": "Ga at 1.96 Å (5 O), Ga at 2.17 Å (5 O), Ga at 2.24 Å (6 O)", "spin": 0.76, "is_the_defect's_own_atom": true}, {"atom": "O", "its_metals_(and_how_many_O_each_has)": "Ga at 1.87 Å (4 O), Ga at 1.97 Å (5 O), Ga at 1.98 Å (5 O)", "spin": 0.15, "from_the_first_Å": 2.38, "is_the_defect's_own_atom": false}], "from_the_chosen_site_Å": 4.07, "from_the_other_charges'_forms_Å": {"0": 2.2, "−2": 0.2}, "film's_change": {"furthest_move": "O by 0.65 Å", "move_over_0.5_Å": "1 O and 1 Ga", "bonds_broken": "1 Ga–O"}, "formation_energy_eV": {"HSE06, relaxed": -0.69}}}, {"charge": "−2", "starting_structures": "39", "it_is": "an oxide ion", "its_anions": [{"atom": "O", "its_metals_(and_how_many_O_each_has)": "Ga at 1.85 Å (5 O), Ga at 1.92 Å (5 O), Ga at 2.03 Å (6 O)", "Bader_charge_e": -1.32}], "from_the_chosen_site_Å": 4.15, "film's_change": {"furthest_move": "O by 0.90 Å", "move_over_0.5_Å": "2 O and 4 Ga", "bonds_broken": "3 Ga–O", "bonds_made": "3 Ga–O"}, "atoms_within_3.5_Å_xyz": "O 0.00 0.00 0.00; Ga -0.81 -1.28 -1.07; Ga -0.82 1.54 0.79; Ga 0.91 -0.58 1.72; O -0.37 0.68 2.41; O 2.16 0.90 1.38; O -1.23 2.32 -0.91; O 0.74 -2.41 -1.39; O -2.73 -0.81 -0.42; O -0.18 -2.20 1.86; O 2.62 -0.09 -1.45; O 2.27 -1.83 0.95; Ga 2.75 1.36 -0.31; O -1.58 -0.66 -2.71; O -2.71 1.64 1.04; O 1.67 2.67 -1.14; Ga 0.06 2.61 -2.13; O 0.17 3.06 1.47", "its_own_atoms'_wavenumbers_cm⁻¹": [649, 462, 338], "formation_energy_eV": {"r²SCAN": -2.72, "HSE06": -3.05, "DD-PBE0": -4.22, "HISS": -4.18, "HSE06, relaxed": -3.1}, "of_which_the_images'_correction_in_r²SCAN_eV": 0.58, "to_add_for_a_free_energy_eV": {"against": "0.2 bar of O₂"}}], "between_the_charges'_forms_in_r²SCAN_Å": {"0 and −1": 2.2, "0 and −2": 2.2, "−1 and −2": 0.2}, "levels_from_the_conduction_edge_eV": {"(0/−2)": {"r²SCAN": -1.54, "HSE06": -1.8, "DD-PBE0": -2.38, "HISS": -2.32, "HSE06, relaxed": -1.82}, "(0/−1)": {"r²SCAN": -1.17, "HSE06": -1.2, "DD-PBE0": -1.76, "HISS": -1.64, "HSE06, relaxed": -1.23}, "(−1/−2)": {"r²SCAN": -1.92, "HSE06": -2.4, "DD-PBE0": -3.0, "HISS": -3.0, "HSE06, relaxed": -2.41}}, "those_levels_over_the_valence_edge_eV": {"(0/−2)": {"r²SCAN": 0.91, "HSE06": 1.83, "DD-PBE0": 2.55, "HISS": 2.36, "HSE06, relaxed": 1.82}, "(0/−1)": {"r²SCAN": 1.29, "HSE06": 2.43, "DD-PBE0": 3.17, "HISS": 3.05, "HSE06, relaxed": 2.41}, "(−1/−2)": {"r²SCAN": 0.54, "HSE06": 1.23, "DD-PBE0": 1.93, "HISS": 1.68, "HSE06, relaxed": 1.23}}, "correlation_energy_U,_the_second_electron's_level_less_the_first's_eV": {"r²SCAN": -0.75, "HSE06": -1.2, "DD-PBE0": -1.24, "HISS": -1.36, "HSE06, relaxed": -1.18}, "stablest_of_these_charges_at_the_conduction_edge,_before_any_hop": {"r²SCAN": "−2", "HSE06": "−2", "DD-PBE0": "−2", "HISS": "−2", "HSE06, relaxed": "−2"}, "those_methods_agree_on_it": true, "notes": ["At charge −2, this is the form into which it settled while its hops were searched, 0.16 eV under the first search's lowest in r²SCAN.", "At charge −1, r²SCAN's search also reached a form that is 0.22 eV lower, but isn't counted, as it traps its charge on other atoms."], "note_on_the_runs": "A run of rough relaxations has up to four, with the time of all and the steps of the longest.", "run_times": ["rough r²SCAN relaxations of a search, in our DFT code, 44 runs (180 to 181 atoms): 191 to 1,616 s each on 4 vCPUs (AMD EPYC, AMD EPYC 9755, Intel Xeon).", "relaxations with a learned potential, and not DFT, 2 runs (181 atoms): 8 to 9 s each on one shared H100.", "r²SCAN relaxation and single point, in our DFT code, 5 runs (181 atoms): 358 to 1,015 s each on 8 vCPUs (AMD EPYC 9755, Intel Xeon).", "single points in HSE06, DD-PBE0, HISS, with the search for lower states, in our DFT code, 5 runs (181 atoms): 38 to 100 s each on one H100.", "HSE06 relaxation and single point, in our DFT code, 7 runs (181 atoms): 19 to 76 s each on one H100.", "r²SCAN force constants by finite differences, in our DFT code, 4 runs (180 to 181 atoms): 159 to 985 s each on 8 vCPUs (AMD EPYC, AMD EPYC 9755, Intel Xeon).", "the molecule O₂ in each method, in our DFT code (2 atoms): 46 s on one H200.", "rough r²SCAN relaxations of a search, in our DFT code (180 atoms): 8 s on one H200.", "r²SCAN relaxation and single point, in our DFT code (180 atoms): 11 s on one H200.", "single points in HSE06, DD-PBE0, HISS, with the search for lower states, in our DFT code (180 atoms): 58 s on one H200.", "HSE06 relaxation and single point, in our DFT code (180 atoms): 18 s on one H200.", "single points in r²SCAN, HSE06, DD-PBE0, HISS, with the search for lower states, in our DFT code (180 atoms): 122 s on one H200.", "single points in HSE06, with the search for lower states, in our DFT code (180 atoms): 39 s on one H200."]}